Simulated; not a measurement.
{"formula": "CuAuGa", "space_group": "Ama2", "property": "Mössbauer parameters", "of": {"nucleus": "197Au"}, "method": {"name": "r²SCAN", "program": "dft", "known_error": "Those of linear gold(I) were 11 to 38% too small, and those of square-planar gold(III) up to 1.9 mm/s off, most of all where the measured one is near zero."}, "notes": ["Spin–orbit coupling is left out, which can move the gradients at and beside Au. In our tests it moved some heavy elements' by next to nothing, and Bi's in Bi₂Se₃ by over half."], "values": {"sites": {"Au": {"isomer_shift_mm_per_s": null, "quadrupole_splitting_mm_per_s": -1.37, "Vzz_1e21_V_per_m2": -12.9, "asymmetry": 0.03, "Vzz_axis": "along c (along its bonds to Cu and Ga)"}}}, "structure": {"cell": {"a": 4.546, "b": 4.759, "c": 8.203}, "sites": [["Cu", "4b", 0.25, 0.1849, 0], ["Au", "4b", 0.25, 0.2034, 0.3286], ["Ga", "4b", 0.25, 0.1938, 0.6536]], "relaxed_in": "r²SCAN", "starting_structure": "a calculated one from the Alexandria database"}, "ground_state": {"method": "r²SCAN", "program": "dft", "energy_above_hull_meV_per_atom": 52, "magnetic_order": "none"}, "notes_on_the_results": {"notes": ["The parameters are for atoms at rest. Velocities are for the γ ray of 77.3 keV. The splitting has the sign of eQVzz, for the ground level's tabulated quadrupole moment Q of +547 mb (Stone, IAEA, INDC(NDS)-0833, 2021).", "At Au the isomer shift comes out as +2.07 mm/s.", "By Löwdin's projections in the DFT code, Au's d orbitals hold 9.64 electrons, and dxy + dx²−y² − (dxz + dyz)/2 − dz² is +0.02, with z along the axis of Vzz. These counts move charge from anions to cations, so they compare only between sites with like neighbours, and to about 0.03 electron. A positive imbalance makes Vzz more positive, but uneven p orbitals, which aren't counted, often outweigh it.", "The isomer shift is against a source in Pt, from the density at the nucleus by a straight line that is fitted to the measured shifts of 12 sites. It misses those by nearly a fifth of their range, so the shift isn't given as a value."]}, "run_times": {"this_property": ["r²SCAN single point with electric field gradients (6 atoms, 4,400 k-points): 3.2 min on 4 vCPUs (Intel Xeon).", "r²SCAN single point with electric field gradients on a coarser k-mesh as a check (6 atoms, 2,048 k-points): 97 s on 4 vCPUs (Intel Xeon).", "r²SCAN single point (6 atoms, 1,024 k-points): 73 s on 4 vCPUs (Intel Xeon).", "Together these used 24 vCPU-minutes."]}}